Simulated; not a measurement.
{"formula": "MgCrRh2", "space_group": "P4/mmm", "property": "magnetocrystalline anisotropy and orbital moments", "method": {"name": "r²SCAN with spin–orbit coupling, in the projected form, by second variation, summed by tetrahedra", "program": "dft", "known_error": "On 20 ferromagnetic metals in our tests, given their measured structures and orders, it had the measured easy direction for 16 and the anisotropy constant within a factor of two for 10, but another order can reverse its sign. r²SCAN has no unique form for spins that can tilt. On 60 random magnets with small cells, in the DFT code but with smearing, older PAW data and coarser k-meshes, the spin–orbit part in its multicollinear form, which we trust less, differed from the projected form's by a median of 21%, and had the other sign for 6. In the projected form, second variation came within 10% of self-consistent runs for 56 of the 58 of those that had both."}, "notes": ["The anisotropy is for 0 K, and includes the dipolar energy. We haven't tested the orbital moments against measurements.", "The remaining notes are on the crystal's structure and ground state.", "r²SCAN puts the magnetic metals Cr, Fe and Co too low in energy beside many of their compounds, so one that has been made can seem unstable, most of all where that element is among its competing phases.", "r²SCAN can give a metal moments that are too large, or that the real one lacks, and can choose the wrong order."], "values": {"anisotropy_constant_MJ_per_m3": -0.28, "anisotropy_energy_meV_per_magnetic_atom": -0.1, "easy_plane_at_right_angles_to": "c", "direction_is_clear_of_the_k_point_error": true, "orbital_moments_μB": {"spins along c": {"Cr": 0.002}, "spins along a": {"Cr": -0.001}}}, "structure": {"cell": {"a": 4.323, "c": 3.027}, "sites": [["Mg", "1a", 0, 0, 0], ["Cr", "1c", 0.5, 0.5, 0], ["Rh", "2e", 0, 0.5, 0.5]], "relaxed_in": "r²SCAN", "starting_structure": "a calculated one from the Alexandria database"}, "ground_state": {"method": "r²SCAN", "program": "dft", "energy_above_hull_meV_per_atom": 27, "magnetic_order": "antiferromagnetic"}, "notes_on_the_results": {"notes": ["In the calculated order, spins are opposed in all of the Cr–Cr pairs at 3.03 Å and in all at 4.32 Å. The real crystal's pattern can be another.", "Spin–orbit coupling is added to the collinear state by second variation. In r²SCAN the spin moments within atomic spheres are Cr ±2.99 μB.", "The spins lie in the plane at right angles to c. Along c they cost 0.101 meV per magnetic atom more, so K = −0.285 MJ/m³, to within about 0.018 from the k-points and how they are summed.", "In meV per magnetic atom, the energy along a less that along c is made of −0.056 from spin–orbit coupling in second variation with smearing, −0.004 from removing the smearing and −0.041 from the dipolar fields between the atoms (without a sample's shape). Half the change in each element's spin–orbit energy is Mg +0.000, Cr −0.063, Rh −0.006. That splits what two elements cause together equally between them, and would add up to the first part if second order were exact.", "Orbital moments are means over a site's atoms, projected on orthogonalised (Löwdin) atomic orbitals, in second variation, and positive where parallel to the atom's spin.", "The dipolar part is summed over the spin density of the run without spin–orbit coupling. It leaves out each atom's field on itself, taking an atom to be all the points that lie nearest to it.", "In its projected form, r²SCAN sees the spin density only along the direction that is being tested, so a tilt of the spins away from that direction has no exchange field.", "The finest k-mesh has 2,744 points. The directions' energies are summed on it by tetrahedra, which have no smearing but converge more slowly with the k-mesh. The density, the spin and orbital moments and the elements' shares have a Gaussian smearing of 0.1 eV. The PAW data and the cutoff, of 528 eV, are the defaults of the DFT code."]}, "run_times": {"this_property": ["r²SCAN single point (8 atoms, 7×7×7 k-mesh, spin-polarised): 14 s on 4 vCPUs (Intel Xeon).", "NumPy and SciPy, dipolar sum over the spin density: 3 s on 4 vCPUs (Intel Xeon).", "r²SCAN single point with force-theorem magnetic anisotropy, continued from the converged state (8 atoms, 7×7×7 k-mesh, 14×14×14 k-mesh for the non-self-consistent bands, spin-polarised): 2.3 min on 4 vCPUs (Intel Xeon).", "Together these used 10 vCPU-minutes."]}}